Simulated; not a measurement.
{"formula": "Cs2Li2ThSe4", "space_group": "C2/m", "property": "refractive index and optical absorption", "method": {"name": "r²SCAN+rVV10 by independent particles, moved to HSE06's gap, without excitons, local fields, phonons or spin–orbit coupling", "program": "dft", "known_error": "In our tests on 54 crystals with direct gaps over 1.2 eV, it missed the refractive index measured below the gap by 3% on average, while Abbe numbers were about a quarter too high, and absorption near the edge was often only half the measured."}, "notes": ["The onsets share the error of HSE06's gap. In our tests on 150 semiconductors to which it gave 1 to 4 eV, HSE06 missed the measured gap by 0.3 eV on average, and was up to about 1 eV too narrow in ionic ones.", "Coordinates of k are in the reciprocal axes of the conventional cell.", "The remaining notes are on the crystal's structure and ground state.", "The gap in r²SCAN+rVV10 is typically 20 to 30% too narrow, by our tests."], "caution": "Some of these results are doubtful; see the notes after them.", "structure": {"cell": {"a": 15.838, "b": 4.366, "c": 8.232, "beta": 108.91}, "sites": [["Cs", "4i", 0.14, 0, 0.5632], ["Li", "4i", 0.3182, 0, 0.0143], ["Th", "2a", 0, 0, 0], ["Se", "4i", 0.1924, 0, 0.1534], ["Se", "4i", 0.4814, 0, 0.2256]], "relaxed_in": "r²SCAN+rVV10", "starting_structure": "a calculated one from the Alexandria database"}, "values": {"refractive_index_at_long_wavelengths": 2.2, "electronic_permittivity": 4.83, "refractive_index_at_589_nm": 2.32, "refractive_index_at_589_nm_by_polarisation": {"at 3° from c": 2.25, "nearly perpendicular to the bc plane": 2.34, "along b": 2.36}, "birefringence_at_long_wavelengths": 0.079, "birefringence_at_589_nm": 0.107, "abbe_number": 13, "onset_of_direct_absorption_at_1_per_μm_eV": 3.25, "onset_above_band_gap_eV": 0.5, "onset_of_direct_absorption_at_10_per_μm_eV": 3.89, "direct_absorption_at_589_nm_per_μm": 0, "efficiency_of_an_ideal_solar_cell_0.5_μm_thick_by_direct_absorption_percent": 2.6}, "ground_state": {"method": "r²SCAN+rVV10", "program": "dft", "energy_above_hull_meV_per_atom": 0, "magnetic_order": "none"}, "notes_on_the_results": {"notes": ["Every transition is moved up by 0.37 eV, which makes the least direct gap 2.94 eV, as in HSE06. The band gap in HSE06 is 2.75 eV, and without phonons nothing is absorbed between the two.", "The transition across r²SCAN+rVV10's least direct gap, at the zone-boundary point k = (1, 0, 0), is forbidden or nearly so: its Kane energy 2|p|²/m is under 0.01 eV. The first transition at that point whose mean Kane energy is 1 eV or more lies 0.68 eV higher.", "Direct absorption that is under 1 per μm, but can still matter in a thick piece, begins at the least direct gap of 2.94 eV.", "Some polarisation reaches 1 per μm at 3.22 eV, and at 3.85 eV all of them do, a spread of 0.63 eV. The first polarisation lies at 3° from c and the last nearly perpendicular to the bc plane, 83° apart.", "Up to 10 eV, the mean ε₂, smoothed by 0.1 eV, has peaks of 7.2 at 4.8 eV and 7.1 at 6.8 eV.", "Sunlight (AM1.5G) offers 3.5 mA/cm² above the band gap of 2.75 eV, of which a film 500 nm thick on a mirror, with no reflection at its front, absorbs 1.2 by direct transitions. With only the radiative loss of a perfect absorber with that gap, a film's efficiency would be 2.6%.", "Spin–orbit coupling, which is left out, narrows the least direct gap by 0.07 eV, and may move the onsets by as much."]}, "run_times": {"this_property": ["HSE06 single point with band energies (9 atoms, 36 k-points, bands at 3 k-points): 25 s on 16 vCPUs (Intel Xeon).", "r²SCAN+rVV10 single point with independent-particle optics (9 atoms, 80 k-points, 110 bands, k·p interpolation between the k-points): 99 s on 4 vCPUs (Intel Xeon).", "r²SCAN+rVV10 single point with independent-particle optics (9 atoms, 80 k-points, 1 k-point for the optics, 33 empty bands): 50 s on 4 vCPUs (Intel Xeon).", "Together these used 17 vCPU-minutes."]}}